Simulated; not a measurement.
{"formula": "Ag2HgRuF8", "space_group": "P2/m", "property": "refractive index and optical absorption", "method": {"name": "r²SCAN by independent particles, moved to HSE06's gap, without excitons, local fields, phonons or spin–orbit coupling", "program": "dft", "known_error": "We have no test on magnets, and in our tests on 54 other crystals with direct gaps over 1.2 eV, it missed the refractive index measured below the gap by 3% on average."}, "notes": ["Spin–orbit coupling, which is left out, may change the gap and this spectrum.", "The onsets share the error of HSE06's gap. In our one test on a magnet of a 4d or 5d metal HSE06's gap was about 2 eV wider than the measured one, and in 44 magnetic insulators of 3d metals it missed by 0.7 eV on average.", "The remaining notes are on the crystal's structure and ground state.", "The magnetic orders were compared without spin–orbit coupling, which is strong on Ru, and can change which is lowest.", "r²SCAN can choose the wrong magnetic order, or give one to a crystal that really has none."], "caution": "Some of these results are doubtful; see the notes after them.", "structure": {"cell": {"a": 4.793, "b": 7.353, "c": 5.285, "beta": 92.59}, "sites": [["Ag", "2i", 0, 0.2575, 0], ["Hg", "1g", 0.5, 0, 0.5], ["Ru", "1h", 0.5, 0.5, 0.5], ["F", "2m", 0.163, 0, 0.2459], ["F", "2n", 0.1716, 0.5, 0.2883], ["F", "4o", 0.362, 0.3035, 0.7101]], "relaxed_in": "r²SCAN", "starting_structure": "a calculated one from the Alexandria database"}, "values": {"refractive_index_at_long_wavelengths": 1.8, "electronic_permittivity": 3.22, "refractive_index_at_589_nm": 1.89, "refractive_index_at_589_nm_by_polarisation": {"at 39° from a": 1.78, "along b": 1.85, "at 42° from c": 2.04}, "birefringence_at_long_wavelengths": 0.178, "birefringence_at_589_nm": 0.262, "abbe_number": null, "onset_of_direct_absorption_at_1_per_μm_eV": 2.47, "onset_above_band_gap_eV": 0.06, "onset_of_direct_absorption_at_10_per_μm_eV": 3.03, "direct_absorption_at_589_nm_per_μm": 0, "efficiency_of_an_ideal_solar_cell_0.5_μm_thick_by_direct_absorption_percent": 7.6}, "ground_state": {"method": "r²SCAN", "program": "dft", "energy_above_hull_meV_per_atom": 14, "magnetic_order": "antiferromagnetic"}, "notes_on_the_results": {"notes": ["Every transition is moved up by 1.67 eV, which makes the least direct gap 2.42 eV, as in HSE06. That is also its band gap, to within 0.02 eV.", "The transition across r²SCAN's least direct gap is forbidden or nearly so: its Kane energy 2|p|²/m is under 0.01 eV. No transition at that point up to 3.0 eV higher has a mean Kane energy of 1 eV.", "Some polarisation reaches 1 per μm at 2.44 eV, but from 2.62 to 2.94 eV none does, and only at 3.01 eV do they all. The first polarisation lies along b and the last at 43° from c, 90° apart. In between, the strongest absorption falls back to 0.00 per μm, at 2.72 eV.", "Up to 9 eV, the mean ε₂, smoothed by 0.1 eV, has 5 peaks, of which the lowest in energy and the most prominent are 2.3 at 3.1 eV, 2.4 at 5.0 eV, 1.6 at 6.5 eV and 1.4 at 7.3 eV.", "The mean index rises by 0.0243 from 656 to 486 nm, for an Abbe number of 36.8, which doesn't count, since the crystal absorbs at or near those wavelengths.", "Sunlight (AM1.5G) offers 7.4 mA/cm² above the band gap of 2.41 eV, of which a film 500 nm thick on a mirror, with no reflection at its front, absorbs 3.9. With only the radiative loss of a perfect absorber with that gap, a film's efficiency would be 7.6%. That is as uncertain as the absorption near the edge.", "The shift exceeds the gap that it corrects, so the strength of the absorption near the edge is uncertain. Where that absorption is strong, the index is uncertain too, even at long wavelengths. In a magnet one shift for all transitions is crude, and those within an ion's own shell, which colour many such crystals, are missing. If p, d or f levels of Hg form a band edge, spin–orbit coupling mixes them, which can brighten a weak or forbidden transition, though not one that parity forbids, and can shrink the spread between polarisations.", "A weaker band lies below the main absorption, and the onset at 1 per μm may be either's.", "The remaining notes are on the crystal's structure and ground state.", "Without a U, the gap in r²SCAN of a compound with moments on an open d shell can be several times too narrow."]}, "run_times": {"this_property": ["HSE06 single point with band energies (24 atoms, 24 k-points, bands at 7 k-points, spin-polarised): 1.9 min on 16 vCPUs (Intel Xeon).", "r²SCAN single point with independent-particle optics (24 atoms, 112 k-points, 217 bands, k·p interpolation between the k-points, spin-polarised): 3.4 min on 16 vCPUs (Intel Xeon).", "r²SCAN single point with independent-particle optics (24 atoms, 112 k-points, 1 k-point for the optics, 42 empty bands, spin-polarised): 46 s on 16 vCPUs (Intel Xeon).", "Together these used 96 vCPU-minutes."]}}